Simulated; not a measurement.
{"formula": "SbH3C2O4F6", "space_group": "Cc", "property": "refractive index and optical absorption", "method": {"name": "r²SCAN+rVV10 by independent particles, moved to HSE06's gap, without excitons, local fields, phonons or spin–orbit coupling", "program": "dft", "known_error": "In our tests on three crystals of molecules or rare-gas atoms the refractive index was 6 to 9% too high, partly because their relaxed cells are denser than the measured ones."}, "notes": ["If p, d or f levels of Sb form a band edge, spin–orbit coupling mixes them, which can brighten a weak or forbidden transition, though not one that parity forbids, and can shrink the spread between polarisations.", "The onsets rest on HSE06's gap, which is too narrow in such crystals, and leave out excitons, which lower a real edge and so take back much of that error, or reverse it. In our two tests, that gap lay 0.3 and 0.4 eV above the measured edge of absorption.", "The remaining notes are on the crystal's structure and ground state.", "In a crystal of molecules, the gap in r²SCAN+rVV10 was typically 35 to 45% narrower than by G₀W₀ in our tests."], "values": {"refractive_index_at_long_wavelengths": 1.5, "electronic_permittivity": 2.26, "refractive_index_at_589_nm": 1.51, "refractive_index_at_589_nm_by_polarisation": {"at 61° from a": 1.44, "along b": 1.48, "at 18° from c": 1.61}, "birefringence_at_long_wavelengths": 0.159, "birefringence_at_589_nm": 0.168, "abbe_number": 65, "onset_of_direct_absorption_at_1_per_μm_eV": 5.39, "onset_above_band_gap_eV": 0.11, "onset_of_direct_absorption_at_10_per_μm_eV": 6.34, "direct_absorption_at_589_nm_per_μm": 0, "efficiency_of_an_ideal_solar_cell_0.5_μm_thick_by_direct_absorption_percent": 0.0}, "structure": {"cell": {"a": 12.67, "b": 8.853, "c": 8.353, "beta": 132.27}, "sites": [["Sb", "4a", 0, 0.1426, 0], ["H", "4a", 0.1135, 0.4903, 0.0284], ["H", "4a", 0.2402, 0.1383, 0.9564], ["H", "4a", 0.3218, 0.2502, 0.6117], ["C", "4a", 0.1776, 0.3362, 0.7052], ["C", "4a", 0.2773, 0.2009, 0.7823], ["O", "4a", 0.1162, 0.3504, 0.7677], ["O", "4a", 0.1749, 0.4204, 0.574], ["O", "4a", 0.295, 0.1093, 0.9142], ["O", "4a", 0.3431, 0.1754, 0.7198], ["F", "4a", 0.0097, 0.3568, 0.0025], ["F", "4a", 0.0987, 0.1425, 0.2969], ["F", "4a", 0.1785, 0.1268, 0.0733], ["F", "4a", 0.3271, 0.3416, 0.4442], ["F", "4a", 0.3967, 0.357, 0.2028], ["F", "4a", 0.49, 0.4294, 0.9955]], "relaxed_in": "r²SCAN+rVV10", "starting_structure": "a calculated one from the Materials Project"}, "ground_state": {"method": "r²SCAN+rVV10", "program": "dft", "energy_above_hull_meV_per_atom": 72, "magnetic_order": "none"}, "notes_on_the_results": {"notes": ["Every transition is moved up by 1.44 eV, which makes the least direct gap 5.34 eV, as in HSE06. The band gap in HSE06 is 5.27 eV, and without phonons nothing is absorbed between the two.", "The transition across r²SCAN+rVV10's least direct gap, at Γ, is weak: its Kane energy 2|p|²/m is 0.02 eV, as a mean over polarisations. No transition at that point up to 3.0 eV higher has a mean Kane energy of 1 eV.", "Some polarisation reaches 1 per μm at 5.34 eV, and at 5.45 eV all of them do, a spread of 0.11 eV. The first polarisation lies at 8° from c and the last at 57° from c, 49° apart.", "Up to 12 eV, the mean ε₂, smoothed by 0.1 eV, has 5 peaks, of which the lowest in energy and the most prominent are 1.3 at 6.4 eV, 1.1 at 7.5 eV, 1.8 at 9.6 eV and 2.5 at 10.5 eV."]}, "run_times": {"this_property": ["HSE06 single point with band energies (32 atoms, 16 k-points, bands at 5 k-points): 38 s on 16 vCPUs (Intel Xeon).", "r²SCAN+rVV10 single point with independent-particle optics (32 atoms, 60 k-points, 174 bands, k·p interpolation between the k-points): 30 s on 16 vCPUs (Intel Xeon).", "r²SCAN+rVV10 single point with independent-particle optics (32 atoms, 60 k-points, 1 k-point for the optics, 51 empty bands): 25 s on 16 vCPUs (Intel Xeon).", "Together these used 25 vCPU-minutes."]}}